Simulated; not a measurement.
{"formula": "Ba4Sr5Ca3", "space_group": "P-1", "property": "plasma frequency and Fermi velocity", "method": {"name": "r²SCAN", "program": "The DFT code and BoltzTraP2 26.3.1", "known_error": "In our tests on 28 metals, its plasma frequencies missed the measured ones by 13% in the median and were mostly too high, most of all in the magnets Fe and FeSn, at 1.7 and 2.6 times the measured."}, "notes": ["BoltzTraP2 interpolated the bands from 1288 irreducible k-points. The sums over the Fermi surface are at 300 K, without spin–orbit coupling. The plasma frequency is Drude's, unscreened. All electrons are taken to have one mean free path λ, which isn't calculated. Correlations that make electrons heavier are left out.", "These are the figures of the magnetic order that is given, and can change much with that order."], "caution": "The crystal's structure or ground state is in some doubt; see the notes after the results.", "structure": {"cell": {"a": 7.456, "b": 8.641, "c": 10.736, "alpha": 78.73, "beta": 83.62, "gamma": 89.7}, "sites": [["Ba", "2i", 0.1068, 0.6708, 0.3294], ["Ba", "2i", 0.3867, 0.5916, 0.6653], ["Sr", "1a", 0, 0, 0], ["Sr", "2i", -0.1156, 0.8399, 0.6667], ["Sr", "2i", 0.4953, 0.248, -0.0007], ["Ca", "1c", 0, 0.5, 0], ["Ca", "2i", 0.6106, 0.9199, 0.3357]], "relaxed_in": "r²SCAN", "starting_structure": "a calculated one from the Alexandria database"}, "values": {"plasma_frequency_eV": 0.78, "rms_fermi_velocity_1e5_m_per_s": 1.76, "resistivity_times_mean_free_path_1e-16_ohm_m2": 165, "lowest_plasma_frequency_eV": 0.7, "highest_plasma_frequency_eV": 0.85, "resistivity_times_mean_free_path_along_best_axis_1e-16_ohm_m2": 146, "resistivity_times_mean_free_path_along_worst_axis_1e-16_ohm_m2": 193}, "ground_state": {"method": "r²SCAN", "program": "dft", "energy_above_hull_meV_per_atom": 0, "magnetic_order": "ferromagnetic"}, "notes_on_the_results": {"notes": ["The plasma frequency is 0.85 eV along [1−11], 0.79 at 13° from [011] and 0.70 at 28° from [11−1], with a root mean square of 0.78.", "The resistivity times λ is 146 × 10⁻¹⁶ Ω m² at 16° from [101], 163 at 24° from [1−10] and 193 at 17° from [110], with a harmonic mean of 165.", "The mean plasma frequency is 0.67 eV for the majority spin and 0.40 eV for the minority spin, which add in squares. In these sums the two spins have 0.17 and 0.25 states per eV and atom, with root-mean-square velocities of 2.36 and 1.17 × 10⁵ m/s. With one relaxation time, the current's spin polarisation is 47%, in favour of the majority spin.", "The remaining notes are on the crystal's structure and ground state.", "The crystal's relaxation moved far from the starting structure.", "DFT often gives a metal weak moments that the real one lacks, so this one's may not be real.", "In its magnetic order, a distortion shifts atoms by up to 0.03 Å, which is averaged out in the structure that is given."]}, "run_times": {"this_property": ["r²SCAN single point with band energies, 8 runs (12 atoms, 144 k-points, spin-polarised): from 4.4 min (bands at 61 k-points) to 7.1 min (bands at 644 k-points) on 16 vCPUs (AMD EPYC), summing to 46 min.", "BoltzTraP2, band interpolation and Boltzmann transport, 4 runs (12 atoms): from 4 s (18 bands, 61 irreducible k-points) to 10 s (20 bands, 1,288 irreducible k-points) on 4 vCPUs (AMD EPYC), summing to 24 s.", "Together these used 12 vCPU-hours."]}}